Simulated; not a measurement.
{"formula": "MgZnBr4", "space_group": "C2/m", "property": "refractive index and optical absorption", "method": {"name": "r²SCAN+rVV10 by independent particles, moved to HSE06's gap, without excitons, local fields, phonons or spin–orbit coupling", "program": "dft", "known_error": "In our tests on 54 crystals with direct gaps over 1.2 eV, it missed the refractive index measured below the gap by 3% on average, while Abbe numbers were about a quarter too high, and absorption near the edge was often only half the measured."}, "notes": ["Local fields would lower the index and the absorption most for light polarised perpendicular to its layers. In our tests on four layered semiconductors, that index less the one within the layers was 0.2 to 0.6 too high, so a large birefringence may be half the real one, and a small one many times too small or of the wrong sign.", "The onsets rest on HSE06's gap, which is too narrow in such halides, and leave out excitons, which lower a real edge and so take back part of that error. In our tests on five, that gap lay from 1.5 eV under the measured edge of absorption to 0.3 above it.", "The remaining notes are on the crystal's structure and ground state.", "The gap of a halide in r²SCAN+rVV10 is typically 25 to 35% too narrow, by our tests."], "caution": "Some of these results are doubtful; see the notes after them.", "structure": {"cell": {"a": 14.089, "b": 3.776, "c": 6.543, "beta": 117.65}, "sites": [["Mg", "2a", 0, 0, 0], ["Zn", "2d", 0, 0.5, 0.5], ["Br", "4i", 0.1189, 0, 0.4571], ["Br", "4i", 0.3803, 0, 0.0516]], "relaxed_in": "r²SCAN+rVV10", "starting_structure": "a calculated one from the Alexandria database"}, "values": {"refractive_index_at_long_wavelengths": 1.93, "electronic_permittivity": 3.74, "refractive_index_at_589_nm": 1.98, "refractive_index_at_589_nm_by_polarisation": {"perpendicular to the bc plane": 1.95, "along c": 1.99, "along b": 1.99}, "birefringence_at_long_wavelengths": 0.039, "birefringence_at_589_nm": 0.043, "abbe_number": 32, "onset_of_direct_absorption_at_1_per_μm_eV": 4.76, "onset_above_band_gap_eV": 0.12, "onset_of_direct_absorption_at_10_per_μm_eV": 5.38, "direct_absorption_at_589_nm_per_μm": 0, "efficiency_of_an_ideal_solar_cell_0.5_μm_thick_by_direct_absorption_percent": 0.0}, "ground_state": {"method": "r²SCAN+rVV10", "program": "dft", "energy_above_hull_meV_per_atom": 25, "magnetic_order": "none"}, "notes_on_the_results": {"notes": ["Every transition is moved up by 0.69 eV, which makes the least direct gap 4.67 eV, as in HSE06. The band gap in HSE06 is 4.64 eV, and without phonons nothing is absorbed between the two.", "The transition across r²SCAN+rVV10's least direct gap, at Γ, is allowed: its Kane energy 2|p|²/m is 2.08 eV, as a mean over polarisations. Another strong transition lies only 0.14 eV higher, and isn't counted.", "Some polarisation reaches 1 per μm at 4.68 eV, and at 4.78 eV all of them do, a spread of 0.09 eV. The first polarisation lies perpendicular to the bc plane and the last at 4° from c, 87° apart.", "Up to 12 eV, the mean ε₂, smoothed by 0.1 eV, has peaks of 7.9 at 8.4 eV and 6.7 at 10.5 eV.", "Spin–orbit coupling, which is left out, narrows the least direct gap by 0.16 eV, and may move the onsets by as much."]}, "run_times": {"this_property": ["HSE06 single point with band energies (6 atoms, 36 k-points, bands at 6 k-points): 18 s on 16 vCPUs (Intel Xeon).", "r²SCAN+rVV10 single point with independent-particle optics (6 atoms, 120 k-points, 60-point k-mesh for the optics, 54 bands, k·p interpolation between the k-points): 33 s on 4 vCPUs (Intel Xeon).", "r²SCAN+rVV10 single point with independent-particle optics (6 atoms, 120 k-points, 1 k-point for the optics, 15 empty bands): 18 s on 4 vCPUs (Intel Xeon).", "Together these used 8.2 vCPU-minutes."]}}